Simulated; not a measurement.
{"formula": "Sr6Sn2NF", "space_group": "Fm-3m", "property": "Bader charges", "method": {"name": "r²SCAN+rVV10, with Bader's analysis of the density", "program": "our DFT code", "known_error": "In our tests on over 100 crystals, our DFT code's and VASP's mean charges of an element differed by 0.01 e in the median, and by about 0.3 e at most, in perchlorates, where our DFT code's match a calculation with all the electrons."}, "notes": ["A Bader charge is not an oxidation state: in a salt it's usually smaller, and in an alloy it also counts how the atoms share the space.", "Our own script averages the atoms' charges, and gives any maximum of the density on a bond between two like atoms of a non-metal or metalloid to those atoms.", "The values leave out spin–orbit coupling.", "The remaining notes are on the crystal's structure and ground state.", "The ground state's two gaps alone don't show whether spin–orbit coupling has inverted the bands.", "With spin–orbit coupling a gap in r²SCAN+rVV10 is usually too narrow, unless the bands are inverted, so it needn't be nearer the real one than the gap without."], "caution": "The crystal's structure or ground state is in some doubt; see the notes after the results.", "values": {"mean_charges_e": {"Sr": 1.32, "Sn": -2.48, "N": -2.0, "F": -0.92}, "mean_basin_volumes_Å3": {"Sr": 21.0, "Sn": 59.9, "N": 18.8, "F": 15.1}}, "structure": {"cell": {"a": 10.383}, "sites": [["Sr", "24e", 0.2422, 0, 0], ["Sn", "8c", 0.25, 0.25, 0.25], ["N", "4a", 0, 0, 0], ["F", "4b", 0.5, 0.5, 0.5]], "relaxed_in": "r²SCAN+rVV10", "starting_structure": "a calculated one from the Materials Project"}, "ground_state": {"method": "r²SCAN+rVV10", "program": "our DFT code", "energy_above_hull_meV_per_atom": 0, "magnetic_order": "none"}, "notes_on_the_results": {"notes": ["The remaining notes are on the crystal's structure and ground state.", "In r²SCAN+rVV10, a gap as narrow as this crystal's is often half the real one, or less."]}, "run_times": {"this_property": ["Our DFT code, r²SCAN+rVV10 single point with Bader charges (10 atoms, 5×5×5 k-mesh): 17 s on 4 vCPUs (AMD EPYC)."]}}